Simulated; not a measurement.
{"material": "amorphous Al₅₃Ba₄₇ oxide", "nominal_atomic_percent": {"Al": 23.4, "Ba": 20.75, "O": 55.85}, "how_its_cells_were_made": "The learned potential PET-MAD-S 1.6 cooled 6 melts of about 102 atoms (starting temperature 3800 to 4300 K) at 84 to 94 K/ps, with its pressure corrected to DFT's, to 45% of their starting temperature, and then to 300 K in a few ps. VASP, in r²SCAN+rVV10 without spin, then relaxed each glass's atoms and volume at 0 K. Springs kept the hot anions from pairing. So fast a quench leaves more disorder than a real glass has, and the composition may really crystallise or unmix.", "cell": "Number 3 of 6. One cell's values scatter about the glass's.", "atoms_in_the_cell": {"Al": 24, "Ba": 21, "O": 57}, "structure": {"method": "A learned potential's quench, last relaxed in r²SCAN+rVV10 by our DFT code.", "cubic_cell_side_angstrom": 11.898, "positions_angstrom": {"Al": [[1.28, 10.51, 11.37], [2.42, 4.71, 3.36], [11.5, 1.0, 11.74], [0.78, 0.56, 6.1], [3.64, 11.86, 0.85], [9.31, 8.89, 7.1], [9.32, 2.99, 11.22], [2.42, 7.92, 10.21], [1.9, 2.88, 1.14], [6.89, 6.77, 6.5], [3.14, 5.69, 0.64], [5.23, 4.29, 2.31], [4.05, 7.96, 7.78], [2.71, 6.66, 5.5], [10.26, 7.68, 2.63], [4.94, 10.01, 3.32], [10.63, 10.25, 0.91], [5.53, 7.0, 3.72], [1.34, 6.1, 8.01], [9.44, 1.46, 5.99], [8.38, 8.65, 1.01], [2.56, 9.72, 5.68], [11.88, 7.79, 5.81], [7.66, 9.0, 4.31]], "Ba": [[4.2, 3.78, 7.15], [6.52, 11.59, 6.32], [7.93, 5.38, 1.01], [7.43, 0.5, 2.11], [6.92, 8.54, 9.33], [6.92, 3.15, 4.7], [0.41, 3.56, 6.15], [1.91, 8.52, 2.47], [3.8, 11.62, 8.9], [11.76, 10.87, 8.52], [3.42, 1.27, 3.9], [9.46, 5.69, 5.06], [11.53, 5.06, 0.68], [8.15, 0.14, 9.68], [10.52, 7.63, 10.11], [5.21, 2.63, 11.31], [10.69, 10.58, 4.43], [10.92, 2.19, 2.93], [4.82, 9.05, 0.08], [1.64, 2.62, 9.75], [8.48, 3.82, 8.29]], "O": [[4.04, 7.95, 9.53], [9.75, 3.22, 5.76], [6.97, 5.03, 6.48], [1.43, 1.16, 7.58], [11.57, 9.74, 11.41], [4.1, 2.42, 9.13], [3.94, 3.86, 3.39], [9.83, 4.6, 10.57], [1.3, 3.55, 2.66], [3.53, 9.48, 7.09], [7.71, 2.68, 10.54], [6.26, 2.87, 2.09], [1.09, 7.02, 9.48], [1.95, 5.2, 4.96], [8.29, 1.37, 7.31], [0.36, 2.44, 0.46], [9.26, 9.61, 8.71], [10.94, 7.74, 4.35], [11.04, 8.96, 6.79], [3.06, 1.59, 1.2], [5.15, 1.79, 5.69], [9.42, 3.18, 1.07], [5.66, 7.47, 7.44], [8.56, 8.5, 2.85], [0.99, 1.47, 4.66], [2.74, 7.27, 11.83], [8.47, 7.31, 7.21], [0.85, 0.2, 10.77], [5.05, 8.36, 2.66], [0.04, 6.33, 6.8], [2.87, 6.71, 7.26], [2.31, 4.24, 0.07], [1.19, 10.77, 5.88], [8.86, 10.31, 0.69], [6.2, 10.78, 8.71], [3.5, 10.18, 4.29], [7.1, 8.01, 0.06], [2.42, 6.04, 2.23], [8.81, 0.92, 4.39], [6.55, 10.31, 3.94], [11.22, 9.22, 2.24], [4.8, 5.08, 0.78], [1.65, 4.42, 8.11], [8.58, 9.64, 5.67], [4.77, 11.29, 2.12], [10.25, 1.56, 10.65], [2.05, 9.64, 10.08], [2.38, 10.59, 0.84], [11.0, 0.05, 1.26], [10.09, 5.88, 2.67], [4.23, 6.8, 4.81], [4.63, 11.83, 11.34], [6.25, 5.53, 3.09], [6.9, 7.5, 4.84], [10.89, 0.52, 6.37], [9.78, 7.58, 0.74], [1.69, 8.14, 5.27]]}}, "density": {"method": "The volume that VASP's r²SCAN+rVV10 gave after the learned potential's quench.", "known_error": "It was 4% from the measured density (root mean square) in 45 oxide glasses and dense films.", "g_per_cm3": 4.38}, "thermal_conductivity": {"method": "Calculated by the harmonic theory of Allen and Feldman, in r²SCAN+rVV10 without spin, by our plane-wave PAW DFT code. That relaxed the cell's atoms again at its volume, to 0.003 eV/Å, and found its force constants by perturbation theory, at 500 eV and Γ. They were interpolated to 4×4×4 wavevectors, with the long-ranged forces of the Born charges. A mode's diffusivity sums its couplings to the others by the heat flux, and we gave that sum's delta function a Gaussian's standard deviation of 1 meV, which is four spacings of the lower half of the modes. The modes have Bose–Einstein statistics, and the structure is frozen at every temperature. Anharmonicity, the long free paths of sound waves, any electrons' heat and a film's interfaces are left out.", "known_error": "It usually reads low, and it failed its check on films. For about 55 bulk oxide glasses at room temperature, it gave a median 0.8 of the measured value, and 0.65 to 1.1 for eight in ten. About a quarter of those were measured as diffusivities, which we multiplied by our own heat capacities. For 19 oxide and nitride films the median was 0.8 too, but that range was 0.5 to 1.6, and it predicted the changes between one laboratory's films no better than assuming none. In–Zn and In–Ga–Zn oxides read 0.45 to 0.75, and no oxide of Hf or Zr could be checked. Other temperatures are nearly unchecked, and the cold values can be much lower still, as Si₃N₄'s was at 100 K.", "at_300_k_w_per_m_k": 0.619, "along_x_y_and_z_at_300_k_w_per_m_k": [0.615, 0.623, 0.619], "by_temperature_w_per_m_k": {"100 K": 0.343, "150 K": 0.454, "200 K": 0.53, "250 K": 0.582, "300 K": 0.619, "400 K": 0.666, "500 K": 0.693, "600 K": 0.709}}, "dielectric_response": {"method": "Perturbation theory in r²SCAN+rVV10 by our DFT code, on a shifted 2×2×2 mesh, with the ions' part from the harmonic modes at Γ. One soft mode can dominate that part in a cell.", "known_error": "These weren't themselves checked against measurements. In 356 oxide cells both constants were a median 2% above those of a method in VASP, whose static constant erred by about 25% against measured oxides. That one was 1.6 to 1.8 times too high for five of nine films with much La or Zr, and only 0.4 to 0.6 of the four highest measured constants, those of Nb₂O₅, SrTa₂O₆, LaLuO₃ and a bismuth borate.", "electronic_dielectric_constant": 3.08, "static_dielectric_constant": 14.1, "mean_born_charges_e": {"Al": 2.52, "Ba": 2.59, "O": -2.01}}, "run_times": ["r²SCAN+rVV10 relaxation, perturbation theory with a field and Allen–Feldman sums in our DFT code (102 atoms): 661 s on 16 vCPUs (AMD EPYC)."]}